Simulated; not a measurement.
{"formula": "RbTlCdBr4", "space_group": "P2_1/m", "property": "effective masses", "method": {"name": "r²SCAN+rVV10 without spin–orbit coupling or phonons, as the bare bands' conductivity masses, averaged over each edge's carriers at 300 K", "program": "The DFT code and BoltzTraP2 26.3.1", "known_error": "In our tests against HSE06 with spin–orbit coupling, r²SCAN's mean masses were 8% off for the electrons of 12 semiconductors and 13% off for the holes of nine, which were mostly too light."}, "notes": ["A carrier's mass is the harmonic mean over directions.", "The distance to the next band is the least at one k-point, among the states within 0.1 eV of the edge.", "Spin–orbit coupling on its heavy atoms can change the masses markedly.", "Coordinates of k are in the reciprocal axes of the conventional cell.", "The remaining notes are on the crystal's structure and ground state.", "Without spin–orbit coupling, the gap in r²SCAN+rVV10 of a halide of Tl or Pb is typically about 10% too narrow."], "values": {"electron_mass_mₑ": 1.1, "electron_masses_by_direction_mₑ": {"at 5° from c": 0.82, "along b": 0.86, "at 5° from the normal to the bc plane": 3.5}, "electron_density_of_states_mass_mₑ": 1.8, "effective_density_of_conduction_states_at_300_K_per_cm3": 5.8e+19, "conduction_bottom_at": "near k = (0.16, 0, −0.03)", "distance_to_the_next_conduction_band_eV": 0.38, "hole_mass_mₑ": 2.4, "hole_masses_by_direction_mₑ": {"at 19° from the normal to the ab plane": 1.7, "along b": 2.5, "at 19° from a": 3.8}, "hole_density_of_states_mass_mₑ": 3.4, "effective_density_of_valence_states_at_300_K_per_cm3": 1.6e+20, "valence_top_at": "near k = (0, 0.31, 0.5)", "distance_to_the_next_valence_band_eV": 0.0}, "structure": {"cell": {"a": 7.453, "b": 7.465, "c": 9.339, "beta": 108.11}, "sites": [["Rb", "2e", 0.2456, 0.25, 0.4387], ["Tl", "2e", 0.2783, 0.25, 0.9455], ["Cd", "2e", 0.7291, 0.25, 0.8124], ["Br", "2e", 0.9162, 0.25, 0.6209], ["Br", "2e", 0.9227, 0.25, 0.0942], ["Br", "4f", 0.5143, 0.0124, 0.252]], "relaxed_in": "r²SCAN+rVV10", "starting_structure": "a calculated one from the Alexandria database"}, "ground_state": {"method": "r²SCAN+rVV10", "program": "dft", "energy_above_hull_meV_per_atom": 49, "magnetic_order": "none"}, "run_times": {"this_property": ["r²SCAN+rVV10 single point with band energies, 6 runs (14 atoms, 3×3×3 k-mesh): from 6 s (bands at 56 k-points) to 62 s (bands at 320 k-points) on 16 vCPUs, summing to 2.3 min.", "r²SCAN+rVV10 single point with band energies (14 atoms, 3×3×3 k-mesh, bands at 2 k-points): 15 s on 4 vCPUs (Intel Xeon).", "BoltzTraP2, band interpolation and Boltzmann transport (14 atoms, 6 bands, 582 irreducible k-points): 14 s on 4 vCPUs (AMD EPYC).", "Together these used 38 vCPU-minutes."]}}